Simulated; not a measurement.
{"material": "amorphous Sm₀.₆Al₀.₄O₁.₅ on 4H-SiC", "family": "amorphous insulators on GaN and silicon carbide", "design": {"channel": "4H-SiC", "host": "Sm", "guest": "Al", "share": 0.4, "nitrogen": 0}, "what": "one periodic stack of amorphous Sm₀.₆Al₀.₄O₁.₅ and 4H-SiC(0001), with two interfaces", "formula": "Al16Sm24C120H24O72Si120", "method": "Quenched from the melt with the learned potential PET-MAD, and partly relaxed in r²SCAN (our DFT code) with the channel's inner planes held. The barriers use this stack's line-up, HSE06 edges for the channel, and dielectric-dependent PBE0 edges for the vibrating glass. The channel is two mirrored halves, whose backs are capped with hydrogen and face each other across a gap.", "check_against_measurements": {"summary": "Barriers for holes were compared with 18 photoemission values from three groups, mostly of simple oxides on GaN. A change of insulator within one group's values was 0.63 eV off, against 1.03 eV for predicting no change, but among the metal oxides alone it was hardly better than predicting no change. Barriers for electrons failed the same check (1.6 eV off, no better than no change), and oxynitrides, the interface's own dipole and the other properties are unchecked.", "properties": {"barrier for holes": {"bar": "missed, with an error in a change of 0.63 eV, where 0.5 was allowed and predicting no change gives 1.03", "least_change_taken_as_resolved": "0.65 eV"}}, "failed": {"barrier for electrons": "an error in a change of 1.63 eV, against a bar of 0.50 and 1.60 for predicting no change"}}, "known_limit": "Against 12 measured cases on GaN and SiC, ten of this method's conduction edges were within about 0.8 eV, as often high as low. MgO's was about 3 eV too low, and that of an oxide of Al and Ti 1.5 eV too high. So a change in the barrier for electrons between insulators was no better than predicting none. Where our DFT code holds a lanthanide's 4f shell in the core, it uses pslibrary's PAW files with an added f projector. That projector was set by agreement with VASP, so a repeat in VASP isn't wholly independent.", "caveats": ["The learned potential treated Sm as Y. DFT has Sm with its 4f shell in the core, so the edges leave out any 4f levels.", "By our own rule, a cell is partly crystallised if its cations' strongest Bragg peak is over half a perfect crystal's. Glassy ones have 0.15 to 0.4 of it, and some lie between.", "The hybrid's gaps of these glasses can miss those of real films by about 2 eV either way. Silica's is 9.9 eV against a measured 8.9 (Afanas'ev and Stesmans, 2000), and MgO's barriers on GaN are 2.3 eV for holes and 0.1 for electrons, against a measured 1.2 and 2.8 (Supardan and colleagues, 2019)."], "quench_ps": 13.8, "partly_crystallised": false, "strongest_bragg_peak_of_the_cations": 0.288, "barriers_ev": {"electrons": 0.533, "holes": 2.351}, "r2scan_gap_at_one_k_point_ev": 2.25, "largest_force_left_ev_angstrom": 0.171, "structure_from_learned_potential": {"lattice_angstrom": [[9.228, 5.328, 0.0], [-9.228, 5.328, 0.0], [0.0, 0.0, 45.687]], "sites_fractional": [["Si", 0.9998, 0.5026, 0.5998], ["Si", 0.1693, 0.8376, 0.5973], ["Si", 0.0007, 0.0036, 0.6013], ["Si", 0.1662, 0.3347, 0.5991], ["Si", 0.3343, 0.669, 0.6005], ["Si", 0.3273, 0.1648, 0.5986], ["Si", 0.4991, 0.5017, 0.6011], ["Si", 0.6688, 0.8399, 0.6014], ["Si", 0.5004, 0.0045, 0.5994], ["Si", 0.6603, 0.3318, 0.5995], ["Si", 0.8343, 0.6662, 0.5993], ["Si", 0.831, 0.172, 0.6004], ["C", 0.1671, 0.6685, 0.5859], ["C", 0.3344, 0.0022, 0.585], ["C", 0.1631, 0.1665, 0.5854], ["C", 0.3343, 0.503, 0.5863], ["C", 0.5009, 0.8364, 0.5869], ["C", 0.4957, 0.334, 0.5862], ["C", 0.6675, 0.6701, 0.5874], ["C", 0.8352, 0.0051, 0.5875], ["C", 0.6657, 0.1687, 0.5854], ["C", 0.8311, 0.4986, 0.5862], ["C", 0.9998, 0.8363, 0.5861], ["C", 0.9985, 0.3361, 0.5864], ["Si", 0.1668, 0.6665, 0.5445], ["Si", 0.3338, 0.0004, 0.5441], ["Si", 0.1656, 0.1663, 0.5445], ["Si", 0.3339, 0.5007, 0.545], ["Si", 0.5003, 0.8337, 0.5451], ["Si", 0.4991, 0.3337, 0.5448], ["Si", 0.6666, 0.6673, 0.5453], ["Si", 0.8338, 0.001, 0.5453], ["Si", 0.6666, 0.1669, 0.5445], ["Si", 0.8328, 0.4993, 0.5448], ["Si", 0.9996, 0.8341, 0.5446], ["Si", 0.9994, 0.3338, 0.5449], ["C", 0.1667, 0.5, 0.5311], ["C", 0.3333, 0.8333, 0.5311], ["C", 0.1667, 1.0, 0.5311], ["C", 0.3333, 0.3333, 0.5311], ["C", 0.5, 0.6667, 0.5311], ["C", 0.5, 0.1667, 0.5311], ["C", 0.6667, 0.5, 0.5311], ["C", 0.8333, 0.8333, 0.5311], ["C", 0.6667, 1.0, 0.5311], ["C", 0.8333, 0.3333, 0.5311], ["C", 0.0, 0.6667, 0.5311], ["C", 0.0, 0.1667, 0.5311], ["Si", 0.1667, 0.5, 0.4896], ["Si", 0.3333, 0.8333, 0.4896], ["Si", 0.1667, 1.0, 0.4896], ["Si", 0.3333, 0.3333, 0.4896], ["Si", 0.5, 0.6667, 0.4896], ["Si", 0.5, 0.1667, 0.4896], ["Si", 0.6667, 0.5, 0.4896], ["Si", 0.8333, 0.8333, 0.4896], ["Si", 0.6667, 1.0, 0.4896], ["Si", 0.8333, 0.3333, 0.4896], ["Si", 0.0, 0.6667, 0.4896], ["Si", 0.0, 0.1667, 0.4896], ["C", 0.1667, 0.6667, 0.4758], ["C", 0.3333, 0.0, 0.4758], ["C", 0.1667, 0.1667, 0.4758], ["C", 0.3333, 0.5, 0.4758], ["C", 0.5, 0.8333, 0.4758], ["C", 0.5, 0.3333, 0.4758], ["C", 0.6667, 0.6667, 0.4758], ["C", 0.8333, 0.0, 0.4758], ["C", 0.6667, 0.1667, 0.4758], ["C", 0.8333, 0.5, 0.4758], ["C", 0.0, 0.8333, 0.4758], ["C", 0.0, 0.3333, 0.4758], ["Si", 0.1667, 0.6667, 0.4345], ["Si", 0.3333, 0.0, 0.4345], ["Si", 0.1667, 0.1667, 0.4345], ["Si", 0.3333, 0.5, 0.4345], ["Si", 0.5, 0.8333, 0.4345], ["Si", 0.5, 0.3333, 0.4345], ["Si", 0.6667, 0.6667, 0.4345], ["Si", 0.8333, 0.0, 0.4345], ["Si", 0.6667, 0.1667, 0.4345], ["Si", 0.8333, 0.5, 0.4345], ["Si", 0.0, 0.8333, 0.4345], ["Si", 0.0, 0.3333, 0.4345], ["C", 1.0, 0.5, 0.4208], ["C", 0.1667, 0.8333, 0.4208], ["C", 0.0, 0.0, 0.4208], ["C", 0.1667, 0.3333, 0.4208], ["C", 0.3333, 0.6667, 0.4208], ["C", 0.3333, 0.1667, 0.4208], ["C", 0.5, 0.5, 0.4208], ["C", 0.6667, 0.8333, 0.4208], ["C", 0.5, 1.0, 0.4208], ["C", 0.6667, 0.3333, 0.4208], ["C", 0.8333, 0.6667, 0.4208], ["C", 0.8333, 0.1667, 0.4208], ["Si", 1.0, 0.5, 0.3794], ["Si", 0.1667, 0.8333, 0.3794], ["Si", 0.0, 0.0, 0.3794], ["Si", 0.1667, 0.3333, 0.3794], ["Si", 0.3333, 0.6667, 0.3794], ["Si", 0.3333, 0.1667, 0.3794], ["Si", 0.5, 0.5, 0.3794], ["Si", 0.6667, 0.8333, 0.3794], ["Si", 0.5, 1.0, 0.3794], ["Si", 0.6667, 0.3333, 0.3794], ["Si", 0.8333, 0.6667, 0.3794], ["Si", 0.8333, 0.1667, 0.3794], ["C", 0.1667, 0.6667, 0.3656], ["C", 0.3333, 0.0, 0.3656], ["C", 0.1667, 0.1667, 0.3656], ["C", 0.3333, 0.5, 0.3656], ["C", 0.5, 0.8333, 0.3656], ["C", 0.5, 0.3333, 0.3656], ["C", 0.6667, 0.6667, 0.3656], ["C", 0.8333, 0.0, 0.3656], ["C", 0.6667, 0.1667, 0.3656], ["C", 0.8333, 0.5, 0.3656], ["C", 0.0, 0.8333, 0.3656], ["C", 0.0, 0.3333, 0.3656], ["H", 0.1667, 0.6667, 0.3422], ["H", 0.3333, 0.0, 0.3422], ["H", 0.1667, 0.1667, 0.3422], ["H", 0.3333, 0.5, 0.3422], ["H", 0.5, 0.8333, 0.3422], ["H", 0.5, 0.3333, 0.3422], ["H", 0.6667, 0.6667, 0.3422], ["H", 0.8333, 0.0, 0.3422], ["H", 0.6667, 0.1667, 0.3422], ["H", 0.8333, 0.5, 0.3422], ["H", 0.0, 0.8333, 0.3422], ["H", 0.0, 0.3333, 0.3422], ["Si", 0.001, 0.5038, 0.9995], ["Si", 0.1731, 0.8404, 0.0005], ["Si", 0.0009, 0.0014, 0.9985], ["Si", 0.1666, 0.3371, 0.0008], ["Si", 0.3317, 0.6637, 0.0017], ["Si", 0.3356, 0.1713, 0.0015], ["Si", 0.5011, 0.4985, 0.9999], ["Si", 0.6631, 0.8366, 0.9986], ["Si", 0.4983, 0.0017, 0.9987], ["Si", 0.6655, 0.336, 0.9983], ["Si", 0.8425, 0.6714, 0.9994], ["Si", 0.8367, 0.1718, 0.9984], ["C", 0.1675, 0.6699, 0.014], ["C", 0.337, 0.0049, 0.0144], ["C", 0.1665, 0.1689, 0.0134], ["C", 0.3361, 0.5005, 0.0145], ["C", 0.4979, 0.8353, 0.0132], ["C", 0.5023, 0.3357, 0.0145], ["C", 0.6698, 0.6702, 0.0119], ["C", 0.8327, 0.0018, 0.0124], ["C", 0.6667, 0.1682, 0.0119], ["C", 0.8332, 0.5008, 0.0129], ["C", 0.0045, 0.8375, 0.0137], ["C", 0.9998, 0.3367, 0.0141], ["Si", 0.1664, 0.6671, 0.0552], ["Si", 0.3343, 0.0008, 0.0554], ["Si", 0.1662, 0.1667, 0.055], ["Si", 0.3339, 0.4998, 0.0555], ["Si", 0.4999, 0.8342, 0.0549], ["Si", 0.5007, 0.3339, 0.0554], ["Si", 0.6675, 0.6676, 0.0543], ["Si", 0.8332, 0.0003, 0.0543], ["Si", 0.6667, 0.167, 0.0543], ["Si", 0.833, 0.4997, 0.0546], ["Si", 0.0007, 0.8341, 0.0549], ["Si", 0.9995, 0.3338, 0.055], ["C", 0.1667, 0.5, 0.0688], ["C", 0.3333, 0.8333, 0.0688], ["C", 0.1667, 1.0, 0.0688], ["C", 0.3333, 0.3333, 0.0688], ["C", 0.5, 0.6667, 0.0688], ["C", 0.5, 0.1667, 0.0688], ["C", 0.6667, 0.5, 0.0688], ["C", 0.8333, 0.8333, 0.0688], ["C", 0.6667, 1.0, 0.0688], ["C", 0.8333, 0.3333, 0.0688], ["C", 0.0, 0.6667, 0.0688], ["C", 0.0, 0.1667, 0.0688], ["Si", 0.1667, 0.5, 0.1102], ["Si", 0.3333, 0.8333, 0.1102], ["Si", 0.1667, 1.0, 0.1102], ["Si", 0.3333, 0.3333, 0.1102], ["Si", 0.5, 0.6667, 0.1102], ["Si", 0.5, 0.1667, 0.1102], ["Si", 0.6667, 0.5, 0.1102], ["Si", 0.8333, 0.8333, 0.1102], ["Si", 0.6667, 1.0, 0.1102], ["Si", 0.8333, 0.3333, 0.1102], ["Si", 0.0, 0.6667, 0.1102], ["Si", 0.0, 0.1667, 0.1102], ["C", 0.1667, 0.6667, 0.124], ["C", 0.3333, 0.0, 0.124], ["C", 0.1667, 0.1667, 0.124], ["C", 0.3333, 0.5, 0.124], ["C", 0.5, 0.8333, 0.124], ["C", 0.5, 0.3333, 0.124], ["C", 0.6667, 0.6667, 0.124], ["C", 0.8333, 0.0, 0.124], ["C", 0.6667, 0.1667, 0.124], ["C", 0.8333, 0.5, 0.124], ["C", 0.0, 0.8333, 0.124], ["C", 0.0, 0.3333, 0.124], ["Si", 0.1667, 0.6667, 0.1653], ["Si", 0.3333, 0.0, 0.1653], ["Si", 0.1667, 0.1667, 0.1653], ["Si", 0.3333, 0.5, 0.1653], ["Si", 0.5, 0.8333, 0.1653], ["Si", 0.5, 0.3333, 0.1653], ["Si", 0.6667, 0.6667, 0.1653], ["Si", 0.8333, 0.0, 0.1653], ["Si", 0.6667, 0.1667, 0.1653], ["Si", 0.8333, 0.5, 0.1653], ["Si", 0.0, 0.8333, 0.1653], ["Si", 0.0, 0.3333, 0.1653], ["C", 1.0, 0.5, 0.179], ["C", 0.1667, 0.8333, 0.179], ["C", 0.0, 0.0, 0.179], ["C", 0.1667, 0.3333, 0.179], ["C", 0.3333, 0.6667, 0.179], ["C", 0.3333, 0.1667, 0.179], ["C", 0.5, 0.5, 0.179], ["C", 0.6667, 0.8333, 0.179], ["C", 0.5, 1.0, 0.179], ["C", 0.6667, 0.3333, 0.179], ["C", 0.8333, 0.6667, 0.179], ["C", 0.8333, 0.1667, 0.179], ["Si", 1.0, 0.5, 0.2204], ["Si", 0.1667, 0.8333, 0.2204], ["Si", 0.0, 0.0, 0.2204], ["Si", 0.1667, 0.3333, 0.2204], ["Si", 0.3333, 0.6667, 0.2204], ["Si", 0.3333, 0.1667, 0.2204], ["Si", 0.5, 0.5, 0.2204], ["Si", 0.6667, 0.8333, 0.2204], ["Si", 0.5, 1.0, 0.2204], ["Si", 0.6667, 0.3333, 0.2204], ["Si", 0.8333, 0.6667, 0.2204], ["Si", 0.8333, 0.1667, 0.2204], ["C", 0.1667, 0.6667, 0.2342], ["C", 0.3333, 0.0, 0.2342], ["C", 0.1667, 0.1667, 0.2342], ["C", 0.3333, 0.5, 0.2342], ["C", 0.5, 0.8333, 0.2342], ["C", 0.5, 0.3333, 0.2342], ["C", 0.6667, 0.6667, 0.2342], ["C", 0.8333, 0.0, 0.2342], ["C", 0.6667, 0.1667, 0.2342], ["C", 0.8333, 0.5, 0.2342], ["C", 0.0, 0.8333, 0.2342], ["C", 0.0, 0.3333, 0.2342], ["H", 0.1667, 0.6667, 0.2577], ["H", 0.3333, 0.0, 0.2577], ["H", 0.1667, 0.1667, 0.2577], ["H", 0.3333, 0.5, 0.2577], ["H", 0.5, 0.8333, 0.2577], ["H", 0.5, 0.3333, 0.2577], ["H", 0.6667, 0.6667, 0.2577], ["H", 0.8333, 0.0, 0.2577], ["H", 0.6667, 0.1667, 0.2577], ["H", 0.8333, 0.5, 0.2577], ["H", 0.0, 0.8333, 0.2577], ["H", 0.0, 0.3333, 0.2577], ["O", 0.8137, 0.1763, 0.6365], ["O", 0.6474, 0.2739, 0.6895], ["O", 0.1629, 0.6826, 0.6829], ["O", 0.0108, 0.5231, 0.6362], ["O", 0.2027, 0.6617, 0.9182], ["O", 0.3974, 0.153, 0.8404], ["Sm", 0.6929, 0.6942, 0.6655], ["Al", 0.4357, 0.4744, 0.8994], ["O", 0.18, 0.4417, 0.7376], ["O", 0.4949, 0.6561, 0.9089], ["O", 0.0087, 0.8018, 0.6786], ["O", 0.6358, 0.8263, 0.9627], ["Al", 0.1544, 0.5028, 0.9455], ["O", 0.4022, 0.6247, 0.8181], ["O", 0.0144, 0.5168, 0.9638], ["O", 0.2898, 0.3695, 0.6907], ["O", 0.0916, 0.8299, 0.7379], ["Al", 0.3913, 0.2594, 0.8119], ["O", 0.3854, 0.4167, 0.8637], ["Sm", 0.0175, 0.6707, 0.8179], ["Sm", 0.4389, 0.3038, 0.6685], ["O", 0.4174, 0.2948, 0.7336], ["O", 0.5068, 0.5009, 0.6369], ["Al", 0.5513, 0.3405, 0.7619], ["Sm", 0.8309, 0.9234, 0.8758], ["Sm", 0.0118, 0.1935, 0.8266], ["O", 0.1965, 0.8638, 0.9647], ["Sm", 0.6016, 0.8728, 0.7333], ["O", 0.6795, 0.8527, 0.6373], ["O", 0.7975, 0.4824, 0.8316], ["Al", 0.1541, 0.9843, 0.6564], ["O", 0.5059, 0.4827, 0.9641], ["O", 0.0065, 0.2756, 0.6905], ["O", 0.465, 0.996, 0.7254], ["O", 0.7924, 0.9923, 0.8329], ["O", 0.4127, 0.1604, 0.7809], ["O", 0.4944, 0.6744, 0.7582], ["O", 0.5487, 0.4179, 0.7979], ["O", 0.0852, 0.3788, 0.9158], ["Sm", 0.4404, 0.7936, 0.9328], ["Sm", 0.2829, 0.1488, 0.8821], ["Al", 0.1395, 0.2877, 0.7156], ["O", 0.776, 0.8519, 0.7034], ["O", 0.6508, 0.3328, 0.9623], ["Sm", 0.7768, 0.5519, 0.8765], ["O", 0.4738, 0.7084, 0.6955], ["Al", 0.9077, 0.0882, 0.754], ["O", 0.5967, 0.471, 0.9112], ["O", 0.8512, 0.6624, 0.6352], ["O", 0.3036, 0.1419, 0.6339], ["O", 0.0648, 0.1187, 0.7337], ["Al", 0.3029, 0.4576, 0.8355], ["Sm", 0.2829, 0.0555, 0.7339], ["O", 0.3498, 0.1752, 0.9654], ["Sm", 0.4498, 0.5181, 0.7247], ["Sm", 0.1751, 0.477, 0.6665], ["O", 0.7958, 0.9071, 0.7647], ["Al", 0.0213, 0.6832, 0.6518], ["O", 0.6148, 0.5022, 0.6913], ["O", 0.6473, 0.0428, 0.6828], ["O", 0.2141, 0.9665, 0.9134], ["O", 0.8388, 0.4077, 0.8983], ["O", 0.3256, 0.3069, 0.9177], ["Sm", 0.8613, 0.0574, 0.6744], ["O", 0.1626, 0.3339, 0.6339], ["Al", 0.488, 0.3261, 0.9404], ["O", 0.6625, 0.526, 0.7451], ["Sm", 0.9567, 0.3924, 0.7532], ["O", 0.4812, 0.9939, 0.9615], ["Sm", 0.8529, 0.7503, 0.7467], ["O", 0.0027, 0.0038, 0.9632], ["O", 0.2711, 0.0653, 0.6865], ["O", 0.0612, 0.552, 0.7842], ["Sm", 0.4406, 0.0099, 0.8101], ["O", 0.8436, 0.6956, 0.7926], ["Al", 0.34, 0.0312, 0.9436], ["O", 0.0082, 0.0024, 0.6385], ["O", 0.6837, 0.3007, 0.7442], ["O", 0.7946, 0.0588, 0.9068], ["O", 0.852, 0.7589, 0.9042], ["O", 0.5053, 0.0184, 0.6355], ["Sm", 0.413, 0.8441, 0.6712], ["O", 0.5291, 0.9028, 0.7857], ["Sm", 0.0462, 0.7528, 0.9274], ["Sm", 0.6514, 0.8061, 0.8059], ["O", 0.2489, 0.2947, 0.8135], ["O", 0.0559, 0.092, 0.8694], ["O", 0.8445, 0.1825, 0.9626], ["O", 0.1604, 0.3506, 0.9654], ["O", 0.1221, 0.4172, 0.8437], ["Sm", 0.6863, 0.676, 0.9393], ["O", 0.4857, 0.1688, 0.9191], ["O", 0.9547, 0.2187, 0.7812], ["O", 0.3321, 0.6731, 0.6363], ["O", 0.3189, 0.6411, 0.9658], ["O", 0.785, 0.1198, 0.7323], ["Sm", 0.3064, 0.6713, 0.7821], ["O", 0.8633, 0.6798, 0.9637], ["O", 0.02, 0.6746, 0.8672], ["O", 0.1676, 0.8433, 0.6341], ["O", 0.6414, 0.3117, 0.635], ["Al", 0.7062, 0.5581, 0.8149], ["Sm", 0.0621, 0.5013, 0.882], ["Al", 0.6413, 0.1485, 0.7173], ["O", 0.9027, 0.5525, 0.7173], ["Al", 0.7096, 0.4392, 0.7143], ["O", 0.2469, 0.8214, 0.8067], ["Sm", 0.7232, 0.2236, 0.9268], ["Al", 0.0578, 0.7196, 0.7075], ["O", 0.6952, 0.6731, 0.8419], ["Sm", 0.0153, 0.1666, 0.9329], ["Al", 0.6594, 0.1757, 0.655]]}, "structure_after_r2scan": {"lattice_angstrom": [[9.228, 5.328, 0.0], [-9.228, 5.328, 0.0], [0.0, 0.0, 45.687]], "sites_fractional": [["Si", 0.0011, 0.5006, 0.5999], ["Si", 0.1678, 0.8339, 0.5973], ["Si", 0.0016, 0.0011, 0.6006], ["Si", 0.166, 0.3322, 0.5997], ["Si", 0.3356, 0.6687, 0.6003], ["Si", 0.3307, 0.1658, 0.5969], ["Si", 0.5003, 0.4997, 0.6013], ["Si", 0.6698, 0.838, 0.6018], ["Si", 0.5019, 0.0037, 0.5991], ["Si", 0.6643, 0.3314, 0.5992], ["Si", 0.8367, 0.6648, 0.5977], ["Si", 0.8342, 0.1706, 0.6002], ["C", 0.1678, 0.6673, 0.5859], ["C", 0.3342, 0.9997, 0.5851], ["C", 0.1644, 0.1658, 0.5852], ["C", 0.3347, 0.5011, 0.5868], ["C", 0.5024, 0.8358, 0.5869], ["C", 0.4992, 0.3339, 0.586], ["C", 0.6682, 0.6684, 0.5874], ["C", 0.8362, 0.0033, 0.5875], ["C", 0.6678, 0.1675, 0.5853], ["C", 0.8329, 0.4968, 0.5855], ["C", 0.0014, 0.8356, 0.5854], ["C", 0.0002, 0.3348, 0.5863], ["Si", 0.1668, 0.6664, 0.5446], ["Si", 0.3336, 0.9995, 0.544], ["Si", 0.1655, 0.1663, 0.5444], ["Si", 0.3338, 0.5002, 0.5453], ["Si", 0.5007, 0.8336, 0.5452], ["Si", 0.4999, 0.3339, 0.5446], ["Si", 0.6663, 0.6669, 0.5453], ["Si", 0.8341, 0.0007, 0.5453], ["Si", 0.6671, 0.1668, 0.5445], ["Si", 0.8331, 0.4986, 0.5445], ["Si", 0.0002, 0.8343, 0.5443], ["Si", 0.9997, 0.3336, 0.5449], ["C", 0.1667, 0.5, 0.5311], ["C", 0.3333, 0.8333, 0.5311], ["C", 0.1667, 1.0, 0.5311], ["C", 0.3333, 0.3333, 0.5311], ["C", 0.5, 0.6667, 0.5311], ["C", 0.5, 0.1667, 0.5311], ["C", 0.6667, 0.5, 0.5311], ["C", 0.8333, 0.8333, 0.5311], ["C", 0.6667, 1.0, 0.5311], ["C", 0.8333, 0.3333, 0.5311], ["C", 0.0, 0.6667, 0.5311], ["C", 0.0, 0.1667, 0.5311], ["Si", 0.1667, 0.5, 0.4896], ["Si", 0.3333, 0.8333, 0.4896], ["Si", 0.1667, 1.0, 0.4896], ["Si", 0.3333, 0.3333, 0.4896], ["Si", 0.5, 0.6667, 0.4896], ["Si", 0.5, 0.1667, 0.4896], ["Si", 0.6667, 0.5, 0.4896], ["Si", 0.8333, 0.8333, 0.4896], ["Si", 0.6667, 1.0, 0.4896], ["Si", 0.8333, 0.3333, 0.4896], ["Si", 0.0, 0.6667, 0.4896], ["Si", 0.0, 0.1667, 0.4896], ["C", 0.1667, 0.6667, 0.4758], ["C", 0.3333, 0.0, 0.4758], ["C", 0.1667, 0.1667, 0.4758], ["C", 0.3333, 0.5, 0.4758], ["C", 0.5, 0.8333, 0.4758], ["C", 0.5, 0.3333, 0.4758], ["C", 0.6667, 0.6667, 0.4758], ["C", 0.8333, 0.0, 0.4758], ["C", 0.6667, 0.1667, 0.4758], ["C", 0.8333, 0.5, 0.4758], ["C", 0.0, 0.8333, 0.4758], ["C", 0.0, 0.3333, 0.4758], ["Si", 0.1667, 0.6667, 0.4345], ["Si", 0.3333, 0.0, 0.4345], ["Si", 0.1667, 0.1667, 0.4345], ["Si", 0.3333, 0.5, 0.4345], ["Si", 0.5, 0.8333, 0.4345], ["Si", 0.5, 0.3333, 0.4345], ["Si", 0.6667, 0.6667, 0.4345], ["Si", 0.8333, 0.0, 0.4345], ["Si", 0.6667, 0.1667, 0.4345], ["Si", 0.8333, 0.5, 0.4345], ["Si", 0.0, 0.8333, 0.4345], ["Si", 0.0, 0.3333, 0.4345], ["C", 1.0, 0.5, 0.4208], ["C", 0.1667, 0.8333, 0.4208], ["C", 0.0, 0.0, 0.4208], ["C", 0.1667, 0.3333, 0.4208], ["C", 0.3333, 0.6667, 0.4208], ["C", 0.3333, 0.1667, 0.4208], ["C", 0.5, 0.5, 0.4208], ["C", 0.6667, 0.8333, 0.4208], ["C", 0.5, 1.0, 0.4208], ["C", 0.6667, 0.3333, 0.4208], ["C", 0.8333, 0.6667, 0.4208], ["C", 0.8333, 0.1667, 0.4208], ["Si", 1.0, 0.5, 0.3794], ["Si", 0.1667, 0.8333, 0.3794], ["Si", 0.0, 0.0, 0.3794], ["Si", 0.1667, 0.3333, 0.3794], ["Si", 0.3333, 0.6667, 0.3794], ["Si", 0.3333, 0.1667, 0.3794], ["Si", 0.5, 0.5, 0.3794], ["Si", 0.6667, 0.8333, 0.3794], ["Si", 0.5, 1.0, 0.3794], ["Si", 0.6667, 0.3333, 0.3794], ["Si", 0.8333, 0.6667, 0.3794], ["Si", 0.8333, 0.1667, 0.3794], ["C", 0.1667, 0.6667, 0.3656], ["C", 0.3333, 0.0, 0.3656], ["C", 0.1667, 0.1667, 0.3656], ["C", 0.3333, 0.5, 0.3656], ["C", 0.5, 0.8333, 0.3656], ["C", 0.5, 0.3333, 0.3656], ["C", 0.6667, 0.6667, 0.3656], ["C", 0.8333, 0.0, 0.3656], ["C", 0.6667, 0.1667, 0.3656], ["C", 0.8333, 0.5, 0.3656], ["C", 0.0, 0.8333, 0.3656], ["C", 0.0, 0.3333, 0.3656], ["H", 0.1667, 0.6667, 0.3422], ["H", 0.3333, 0.0, 0.3422], ["H", 0.1667, 0.1667, 0.3422], ["H", 0.3333, 0.5, 0.3422], ["H", 0.5, 0.8333, 0.3422], ["H", 0.5, 0.3333, 0.3422], ["H", 0.6667, 0.6667, 0.3422], ["H", 0.8333, 0.0, 0.3422], ["H", 0.6667, 0.1667, 0.3422], ["H", 0.8333, 0.5, 0.3422], ["H", 0.0, 0.8333, 0.3422], ["H", 0.0, 0.3333, 0.3422], ["Si", 0.0005, 0.5007, 0.9996], ["Si", 0.171, 0.836, 0.0012], ["Si", 0.9966, 0.9955, 0.9995], ["Si", 0.1668, 0.336, 0.0017], ["Si", 0.3314, 0.6622, 0.0011], ["Si", 0.3317, 0.167, 0.0025], ["Si", 0.4966, 0.4927, 0.0007], ["Si", 0.6616, 0.8348, 0.9992], ["Si", 0.4969, 0.9993, 0.9994], ["Si", 0.6629, 0.3314, 0.9991], ["Si", 0.8424, 0.6668, 0.0004], ["Si", 0.8366, 0.1671, 0.9982], ["C", 0.1667, 0.6667, 0.0141], ["C", 0.3349, 0.0019, 0.0148], ["C", 0.1638, 0.1658, 0.0137], ["C", 0.3353, 0.4994, 0.015], ["C", 0.4964, 0.8329, 0.0135], ["C", 0.4995, 0.3312, 0.015], ["C", 0.6681, 0.6664, 0.0116], ["C", 0.8309, 0.9984, 0.013], ["C", 0.6668, 0.1654, 0.012], ["C", 0.8319, 0.4962, 0.0133], ["C", 0.0032, 0.8338, 0.0144], ["C", 0.9989, 0.3338, 0.014], ["Si", 0.1664, 0.6665, 0.0552], ["Si", 0.3339, 0.0002, 0.0556], ["Si", 0.1656, 0.1663, 0.0551], ["Si", 0.3338, 0.4999, 0.0556], ["Si", 0.4994, 0.8336, 0.055], ["Si", 0.5001, 0.3329, 0.0556], ["Si", 0.6671, 0.6669, 0.0543], ["Si", 0.8327, 0.9998, 0.0545], ["Si", 0.6668, 0.1663, 0.0542], ["Si", 0.833, 0.4987, 0.0548], ["Si", 0.0006, 0.8335, 0.0553], ["Si", 0.9992, 0.3332, 0.055], ["C", 0.1667, 0.5, 0.0688], ["C", 0.3333, 0.8333, 0.0688], ["C", 0.1667, 1.0, 0.0688], ["C", 0.3333, 0.3333, 0.0688], ["C", 0.5, 0.6667, 0.0688], ["C", 0.5, 0.1667, 0.0688], ["C", 0.6667, 0.5, 0.0688], ["C", 0.8333, 0.8333, 0.0688], ["C", 0.6667, 1.0, 0.0688], ["C", 0.8333, 0.3333, 0.0688], ["C", 0.0, 0.6667, 0.0688], ["C", 0.0, 0.1667, 0.0688], ["Si", 0.1667, 0.5, 0.1102], ["Si", 0.3333, 0.8333, 0.1102], ["Si", 0.1667, 1.0, 0.1102], ["Si", 0.3333, 0.3333, 0.1102], ["Si", 0.5, 0.6667, 0.1102], ["Si", 0.5, 0.1667, 0.1102], ["Si", 0.6667, 0.5, 0.1102], ["Si", 0.8333, 0.8333, 0.1102], ["Si", 0.6667, 1.0, 0.1102], ["Si", 0.8333, 0.3333, 0.1102], ["Si", 0.0, 0.6667, 0.1102], ["Si", 0.0, 0.1667, 0.1102], ["C", 0.1667, 0.6667, 0.124], ["C", 0.3333, 0.0, 0.124], ["C", 0.1667, 0.1667, 0.124], ["C", 0.3333, 0.5, 0.124], ["C", 0.5, 0.8333, 0.124], ["C", 0.5, 0.3333, 0.124], ["C", 0.6667, 0.6667, 0.124], ["C", 0.8333, 0.0, 0.124], ["C", 0.6667, 0.1667, 0.124], ["C", 0.8333, 0.5, 0.124], ["C", 0.0, 0.8333, 0.124], ["C", 0.0, 0.3333, 0.124], ["Si", 0.1667, 0.6667, 0.1653], ["Si", 0.3333, 0.0, 0.1653], ["Si", 0.1667, 0.1667, 0.1653], ["Si", 0.3333, 0.5, 0.1653], ["Si", 0.5, 0.8333, 0.1653], ["Si", 0.5, 0.3333, 0.1653], ["Si", 0.6667, 0.6667, 0.1653], ["Si", 0.8333, 0.0, 0.1653], ["Si", 0.6667, 0.1667, 0.1653], ["Si", 0.8333, 0.5, 0.1653], ["Si", 0.0, 0.8333, 0.1653], ["Si", 0.0, 0.3333, 0.1653], ["C", 1.0, 0.5, 0.179], ["C", 0.1667, 0.8333, 0.179], ["C", 0.0, 0.0, 0.179], ["C", 0.1667, 0.3333, 0.179], ["C", 0.3333, 0.6667, 0.179], ["C", 0.3333, 0.1667, 0.179], ["C", 0.5, 0.5, 0.179], ["C", 0.6667, 0.8333, 0.179], ["C", 0.5, 1.0, 0.179], ["C", 0.6667, 0.3333, 0.179], ["C", 0.8333, 0.6667, 0.179], ["C", 0.8333, 0.1667, 0.179], ["Si", 1.0, 0.5, 0.2204], ["Si", 0.1667, 0.8333, 0.2204], ["Si", 0.0, 0.0, 0.2204], ["Si", 0.1667, 0.3333, 0.2204], ["Si", 0.3333, 0.6667, 0.2204], ["Si", 0.3333, 0.1667, 0.2204], ["Si", 0.5, 0.5, 0.2204], ["Si", 0.6667, 0.8333, 0.2204], ["Si", 0.5, 1.0, 0.2204], ["Si", 0.6667, 0.3333, 0.2204], ["Si", 0.8333, 0.6667, 0.2204], ["Si", 0.8333, 0.1667, 0.2204], ["C", 0.1667, 0.6667, 0.2342], ["C", 0.3333, 0.0, 0.2342], ["C", 0.1667, 0.1667, 0.2342], ["C", 0.3333, 0.5, 0.2342], ["C", 0.5, 0.8333, 0.2342], ["C", 0.5, 0.3333, 0.2342], ["C", 0.6667, 0.6667, 0.2342], ["C", 0.8333, 0.0, 0.2342], ["C", 0.6667, 0.1667, 0.2342], ["C", 0.8333, 0.5, 0.2342], ["C", 0.0, 0.8333, 0.2342], ["C", 0.0, 0.3333, 0.2342], ["H", 0.1667, 0.6667, 0.2577], ["H", 0.3333, 0.0, 0.2577], ["H", 0.1667, 0.1667, 0.2577], ["H", 0.3333, 0.5, 0.2577], ["H", 0.5, 0.8333, 0.2577], ["H", 0.5, 0.3333, 0.2577], ["H", 0.6667, 0.6667, 0.2577], ["H", 0.8333, 0.0, 0.2577], ["H", 0.6667, 0.1667, 0.2577], ["H", 0.8333, 0.5, 0.2577], ["H", 0.0, 0.8333, 0.2577], ["H", 0.0, 0.3333, 0.2577], ["O", 0.8217, 0.1756, 0.6364], ["O", 0.6489, 0.2604, 0.6892], ["O", 0.1586, 0.6779, 0.6826], ["O", 0.0121, 0.5182, 0.636], ["O", 0.2047, 0.6525, 0.9169], ["O", 0.4062, 0.1283, 0.8419], ["Sm", 0.7115, 0.6888, 0.6649], ["Al", 0.4371, 0.4654, 0.8994], ["O", 0.2051, 0.4281, 0.7426], ["O", 0.5022, 0.6495, 0.9061], ["O", 0.95, 0.7306, 0.683], ["O", 0.6361, 0.8276, 0.9635], ["Al", 0.1586, 0.5034, 0.9456], ["O", 0.4038, 0.586, 0.817], ["O", 0.0158, 0.5138, 0.9638], ["O", 0.2878, 0.3439, 0.6915], ["O", 0.0852, 0.7976, 0.7388], ["Al", 0.3909, 0.2192, 0.8118], ["O", 0.3833, 0.393, 0.8648], ["Sm", 0.0239, 0.6705, 0.8176], ["Sm", 0.4526, 0.2966, 0.6684], ["O", 0.4157, 0.2664, 0.7351], ["O", 0.5073, 0.4945, 0.6372], ["Al", 0.5501, 0.3038, 0.7626], ["Sm", 0.7823, 0.8963, 0.8796], ["Sm", 0.9957, 0.1637, 0.8279], ["O", 0.1943, 0.8572, 0.9655], ["Sm", 0.5958, 0.8536, 0.7336], ["O", 0.6813, 0.8488, 0.6374], ["O", 0.8096, 0.4615, 0.8296], ["Al", 0.1733, 0.9979, 0.6516], ["O", 0.4935, 0.4697, 0.965], ["O", 0.0138, 0.2899, 0.6968], ["O", 0.4646, 0.9778, 0.7218], ["O", 0.7536, 0.9689, 0.8343], ["O", 0.4184, 0.1225, 0.7821], ["O", 0.5298, 0.657, 0.7609], ["O", 0.5452, 0.381, 0.7984], ["O", 0.0793, 0.37, 0.9173], ["Sm", 0.4571, 0.8072, 0.9295], ["Sm", 0.2839, 0.1362, 0.8816], ["Al", 0.1478, 0.2792, 0.7178], ["O", 0.7738, 0.842, 0.7043], ["O", 0.6422, 0.3256, 0.9631], ["Sm", 0.7684, 0.5321, 0.8764], ["O", 0.4456, 0.6839, 0.6975], ["Al", 0.9097, 0.0701, 0.7532], ["O", 0.5893, 0.453, 0.9128], ["O", 0.8598, 0.6616, 0.6329], ["O", 0.3121, 0.1463, 0.6324], ["O", 0.0633, 0.1017, 0.7318], ["Al", 0.3022, 0.4217, 0.8346], ["Sm", 0.2813, 0.0248, 0.7339], ["O", 0.3375, 0.168, 0.966], ["Sm", 0.4549, 0.496, 0.7268], ["Sm", 0.198, 0.4821, 0.6681], ["O", 0.8073, 0.8961, 0.7658], ["Al", 0.0157, 0.6717, 0.6527], ["O", 0.6266, 0.4942, 0.6935], ["O", 0.6564, 0.0388, 0.6815], ["O", 0.1991, 0.9636, 0.9159], ["O", 0.8342, 0.3802, 0.8955], ["O", 0.3186, 0.3021, 0.9188], ["Sm", 0.8769, 0.0611, 0.6769], ["O", 0.1572, 0.3224, 0.6347], ["Al", 0.4814, 0.316, 0.9419], ["O", 0.6648, 0.4898, 0.7472], ["Sm", 0.9574, 0.3735, 0.7518], ["O", 0.4785, 0.9953, 0.9625], ["Sm", 0.8421, 0.7285, 0.7439], ["O", 0.9936, 0.989, 0.9642], ["O", 0.266, 0.0346, 0.6844], ["O", 0.0613, 0.5458, 0.7829], ["Sm", 0.4765, 0.9852, 0.8161], ["O", 0.831, 0.6792, 0.7927], ["Al", 0.3301, 0.0219, 0.9453], ["O", 0.0138, 0.9966, 0.6381], ["O", 0.6794, 0.2666, 0.744], ["O", 0.6726, 0.9865, 0.906], ["O", 0.8395, 0.7422, 0.9042], ["O", 0.5083, 0.022, 0.6352], ["Sm", 0.4081, 0.8482, 0.6722], ["O", 0.5184, 0.8739, 0.781], ["Sm", 0.0395, 0.7352, 0.9274], ["Sm", 0.6524, 0.7679, 0.8049], ["O", 0.2439, 0.2475, 0.8164], ["O", 0.0243, 0.0784, 0.876], ["O", 0.8471, 0.1722, 0.9625], ["O", 0.1699, 0.3543, 0.9663], ["O", 0.1256, 0.3941, 0.8414], ["Sm", 0.6824, 0.6658, 0.9422], ["O", 0.468, 0.1571, 0.9197], ["O", 0.9547, 0.1966, 0.781], ["O", 0.3352, 0.6749, 0.6359], ["O", 0.3221, 0.6435, 0.9653], ["O", 0.7874, 0.0995, 0.731], ["Sm", 0.3061, 0.6429, 0.7816], ["O", 0.8655, 0.6695, 0.9649], ["O", 0.0163, 0.6668, 0.8686], ["O", 0.1612, 0.8376, 0.6349], ["O", 0.6512, 0.3128, 0.635], ["Al", 0.7055, 0.5245, 0.8135], ["Sm", 0.0649, 0.4876, 0.8801], ["Al", 0.6446, 0.1302, 0.7158], ["O", 0.9029, 0.5129, 0.7195], ["Al", 0.7116, 0.4154, 0.7154], ["O", 0.2699, 0.7941, 0.8144], ["Sm", 0.7126, 0.2038, 0.928], ["Al", 0.0427, 0.6838, 0.7086], ["O", 0.682, 0.6306, 0.841], ["Sm", 0.0717, 0.1715, 0.9331], ["Al", 0.6679, 0.1723, 0.6538]]}, "definitions": "The barrier for holes is the channel's valence edge less the insulator's, and that for electrons is the insulator's conduction edge less the channel's. By our own rule, the glass's valence edge passes over one filled level for every 20 anions, which in oxides usually puts it 0.2 to 0.7 eV under the highest, and with nitrogen can put it further. Its conduction edge passes over up to as many empty levels that are spread over fewer than ten atoms.", "run_times": ["r²SCAN and HSE06 on the channel's crystal in our DFT code (8 atoms): 8 s on 16 vCPUs (Intel Xeon).", "melt, quench and vibrations of the glass with PET-MAD, 6 runs (105 atoms): 971 to 1,984 s each on 4 vCPUs (AMD EPYC, Intel Xeon).", "r²SCAN relaxation of the glass in our DFT code, 6 runs (105 atoms): 151 to 386 s each on 16 vCPUs (Intel Xeon).", "levels of the glass in our DFT code, once with HSE06 and twice with dielectric-dependent PBE0, 6 runs (105 atoms): 282 to 460 s each on 16 vCPUs (Intel Xeon).", "melt and quench of the insulator on the channel with PET-MAD, 10 runs (280 atoms): 544 to 1,414 s each on 16 vCPUs (AMD EPYC, Intel Xeon).", "r²SCAN relaxation of the stack in our DFT code, 10 runs (376 atoms): 192 to 633 s each on 16 vCPUs (Intel Xeon)."]}